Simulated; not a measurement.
{"formula": "Fr2YbAgCl6", "space_group": "Fm-3m", "property": "electric field gradients and quadrupole couplings", "method": {"name": "r²SCAN+rVV10", "program": "dft", "known_error": "In our tests on 74 crystals, none a known magnet or with a U, 83 quadrupole couplings lay typically 10% from the measured ones, but small ones can be far off, and in four salts with nearly degenerate d orbitals Fe's Mössbauer splittings were mostly 1.6 to 3 times too large."}, "notes": ["The gradients are for atoms at rest. Vzz is the tensor's principal value of largest size. A coupling is the size of eQVzz/h, for the isotope's tabulated quadrupole moment Q (Stone, IAEA, INDC(NDS)-0833, 2021).", "Spin–orbit coupling is left out, which can move the gradients at and beside Yb. In our tests it moved some heavy elements' by next to nothing, and Bi's in Bi₂Se₃ by over half.", "We haven't compared a gradient at Fr with measurement, so the known error doesn't cover it.", "The gradients are those of the magnetic state, whose order, uneven filling of the orbitals or slight distortion can give a site a gradient or an asymmetry that the structure's symmetry forbids. Where it makes a site's atoms differ, the largest is given. An NQR line leaves out the hyperfine field of that order, which would split it.", "The remaining notes are on the crystal's structure and ground state.", "Nearly all the compounds of Fr from which the hull is built are copies of like elements' compounds, so a missing competing phase is likelier than usual.", "r²SCAN binds trivalent Yb too weakly, by about 0.6 eV for each Yb atom beyond its usual error, and divalent YbCl₂ by 0.4, in our tests against measurement. It also puts Yb's filled 4f levels too high, which narrows the gap of a compound of divalent Yb or closes it.", "Beside the open 4f shell of trivalent Ce, Eu or Yb, the gap in r²SCAN+rVV10 usually opens at the 4f levels, and was 4 to 8 times too narrow in our tests on five oxides.", "r²SCAN+rVV10 can choose the wrong magnetic order, or give one to a crystal that really has none."], "caution": "The crystal's structure or ground state is in some doubt; see the notes after the results.", "values": {"sites": {"Fr": {"Vzz_1e21_V_per_m2": -0.132, "asymmetry": 0.0}, "Ag": {"Vzz_1e21_V_per_m2": -0.48, "asymmetry": 0.0}, "Yb": {"Vzz_1e21_V_per_m2": null}, "Cl": {"Vzz_1e21_V_per_m2": 7.29, "asymmetry": 0.06, "Vzz_axis": "along ⟨100⟩ (along its bonds to Ag and Yb)", "isotope": "35Cl", "quadrupole_coupling_size_MHz": 14.4, "highest_NQR_line_MHz": 7.21}}}, "structure": {"cell": {"a": 10.584}, "sites": [["Fr", "8c", 0.25, 0.25, 0.25], ["Ag", "4a", 0, 0, 0], ["Yb", "4b", 0.5, 0.5, 0.5], ["Cl", "24e", 0.2546, 0, 0]], "relaxed_in": "r²SCAN+rVV10", "starting_structure": "a guess, made by putting other elements into another crystal's structure, with its cell estimated from like compounds, by learned potentials and a fit to DFT's volumes"}, "ground_state": {"method": "r²SCAN+rVV10", "program": "dft", "energy_above_hull_meV_per_atom": 0, "magnetic_order": "antiferromagnetic"}, "notes_on_the_results": {"notes": ["In 10²¹ V/m², Vzz comes out as −0.4 (asymmetry 0.00) at Yb. That isn't given as a value, since the f shell may be partly filled, and this calculation can't be relied on for which of its orbitals are filled.", "Among the atoms of Cl, Vzz lies along 3 different directions.", "By Löwdin's projections, Cl's p orbital along the axis of Vzz holds 1.79 electrons, and the two across it 1.89 each on average. These counts move charge from anions to cations, so they compare only between sites with like neighbours, and to about 0.03 electron. In our tests an imbalance of under 0.2 electron followed the gradient poorly.", "The remaining notes are on the crystal's structure and ground state.", "In its magnetic order, a distortion strains the crystal by up to 0.3% and shifts atoms by up to 0.02 Å, which is averaged out in the structure that is given."]}, "run_times": {"this_property": ["r²SCAN+rVV10 single point with electric field gradients (20 atoms, 64 k-points, spin-polarised): 64 s on 16 vCPUs (Intel Xeon).", "r²SCAN+rVV10 single point (20 atoms, 64 k-points, spin-polarised): 42 s on 16 vCPUs (AMD EPYC).", "Together these used 28 vCPU-minutes."]}}